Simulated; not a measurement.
{"formula": "Fe2WSi", "space_group": "P4/mmm", "property": "plasma frequency and Fermi velocity", "method": {"name": "r²SCAN", "program": "The DFT code and BoltzTraP2 26.3.1", "known_error": "In our tests on 28 metals, its plasma frequencies missed the measured ones by 13% in the median and were mostly too high, most of all in the magnets Fe and FeSn, at 1.7 and 2.6 times the measured."}, "notes": ["BoltzTraP2 interpolated the bands from 187 irreducible k-points. The sums over the Fermi surface are at 300 K, without spin–orbit coupling. The plasma frequency is Drude's, unscreened. All electrons are taken to have one mean free path λ, which isn't calculated. Correlations that make electrons heavier are left out.", "These are the figures of the magnetic order that is given, and can change much with that order.", "The remaining notes are on the crystal's structure and ground state.", "r²SCAN puts the magnetic metals Cr, Fe and Co too low in energy beside many of their compounds, so one that has been made can seem unstable, most of all where that element is among its competing phases.", "r²SCAN can give a metal moments that are too large, or that the real one lacks, and can choose the wrong order."], "structure": {"cell": {"a": 2.904, "c": 5.847}, "sites": [["Fe", "2g", 0, 0, 0.2719], ["W", "1c", 0.5, 0.5, 0], ["Si", "1d", 0.5, 0.5, 0.5]], "relaxed_in": "r²SCAN", "starting_structure": "a calculated one from the Alexandria database"}, "values": {"plasma_frequency_eV": 3.71, "rms_fermi_velocity_1e5_m_per_s": 5.09, "resistivity_times_mean_free_path_1e-16_ohm_m2": 18.8, "lowest_plasma_frequency_eV": 2.74, "highest_plasma_frequency_eV": 4.11, "resistivity_times_mean_free_path_along_best_axis_1e-16_ohm_m2": 15.6, "resistivity_times_mean_free_path_along_worst_axis_1e-16_ohm_m2": 31.7}, "ground_state": {"method": "r²SCAN", "program": "dft", "energy_above_hull_meV_per_atom": 163, "magnetic_order": "antiferromagnetic"}, "notes_on_the_results": {"notes": ["The plasma frequency is 4.11 eV in the ab plane and 2.74 along c, with a root mean square of 3.71. On their own k-mesh, these sums have 0.25 states per eV and atom at the Fermi level.", "The resistivity times λ is 15.6 × 10⁻¹⁶ Ω m² in the ab plane and 31.7 along c, with a harmonic mean of 18.8."]}, "run_times": {"this_property": ["r²SCAN single point with band energies, 3 runs (8 atoms, 864 k-points, spin-polarised): from 10 s (bands at 87 k-points) to 18 s (bands at 320 k-points) on 16 vCPUs (AMD EPYC), summing to 41 s.", "BoltzTraP2, band interpolation and Boltzmann transport, 2 runs (8 atoms, 10 bands): 7 s (87 irreducible k-points) and 9 s (187 irreducible k-points) on 4 vCPUs (AMD EPYC).", "Together these used 12 vCPU-minutes."]}}